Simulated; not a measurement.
{"formula": "NiVF6", "space_group": "P-1", "property": "quasiparticle band gap", "method": {"name": "G₀W₀ from r²SCAN, without phonons or spin–orbit coupling, but for the values that name the coupling", "program": "VASP 6.6.1", "known_error": "In our tests on 16 magnetic insulators of 3d metals, G₀W₀ from r²SCAN missed the measured gap, mostly an optical one, by 0.35 eV on average and by 1.1 at worst, and was usually too narrow."}, "notes": ["Whether the gap is direct is judged in the zone of the magnetic cell, which is twice as large as the crystal's primitive cell and folds its bands.", "In our tests from r²SCAN on three crystals with straight Ni–O–Ni or Ni–F–Ni links, finding the basis's effect with parallel spins left the gap 0.2 to 0.35 eV too narrow.", "Excitations within a partly filled d shell can absorb light far below this gap.", "VASP gives the quasiparticle levels, in the ground state's magnetic order, and our own scripts extrapolate them in k-points and basis and interpolate them between k-points.", "The remaining notes are on the crystal's structure and ground state.", "The crystal's structure is within 0.1 Å of space group R-3.", "r²SCAN+U can choose the wrong magnetic order, or give one to a crystal that really has none.", "With a U, an order of the d orbitals can distort a crystal far more than it really does."], "caution": "Some of these results are doubtful; see the notes after them.", "values": {"band_gap_eV": 2.85, "gap_type": "indirect, but nearly direct", "least_direct_gap_eV": 2.86, "numerical_error_eV": 0.2, "band_gap_with_spin_orbit_eV": 2.84, "band_gap_in_r²SCAN_eV": 0.85, "quasiparticle_weight_at_valence_top": 0.68, "quasiparticle_weight_at_conduction_bottom": 0.67}, "structure": {"cell": {"a": 4.961, "b": 4.977, "c": 5.298, "alpha": 89.74, "beta": 62.12, "gamma": 60.35}, "sites": [["Ni", "1a", 0, 0, 0], ["V", "1g", 0, 0.5, 0.5], ["F", "2i", 0.1201, 0.141, 0.2649], ["F", "2i", 0.1266, 0.2608, 0.7432], ["F", "2i", 0.4791, 0.3783, 0.2542]], "relaxed_in": "r²SCAN+U (U = 2.4 eV on Ni and 1 eV on V)", "starting_structure": "a calculated one, made by putting other elements into a structure from the Materials Project or the Crystallography Open Database and relaxing it with the learned potential PET-OMat"}, "ground_state": {"method": "r²SCAN+U", "program": "our DFT code", "energy_above_hull_meV_per_atom": 0, "band_gap_eV": 1.42, "magnetic_order": "antiferromagnetic"}, "notes_on_the_results": {"notes": ["The d orbitals of Ni and V are filled as in the ground state, but neither r²SCAN nor G₀W₀ has a U.", "Other k-points, in another valley or along a flat band, lie so near an edge in energy that whether the gap is direct is too close to tell.", "By their charge within the atoms' spheres, the states at the top are 71% V d and 19% F p, and those at the bottom 77% V d and 13% F p. In these runs r²SCAN's own gap is 0.85 eV. The electrons' permittivity ε∞, in the RPA on r²SCAN's orbitals, is 3.1 on the finest mesh. The quasiparticles' weights Z are 0.68 at the top and 0.67 at the bottom.", "Convergence: meshes of 8 and 12 k-points, with the screening and the empty bands cut off at 100 eV, put the two edge states 2.96 eV apart. Extrapolating the mesh changes that by +0.01 eV, and extrapolating the basis by −0.12 eV. These steps are numerical, and only their sum is G₀W₀'s gap. The basis's effect was found on a coarse mesh, in the chemical cell with parallel spins, with cutoffs of up to 400 eV, and carried to these states by a fit on their orbitals. The gap's numerical error is about ±0.20 eV, mostly from the basis.", "With spin–orbit coupling and the spins along c, the gap is 2.84 eV. The shifts are those of like states in self-consistent r²SCAN+U, at the edges' k-points and others near them in energy. That run has a U of 4 eV, starts from the collinear filling of the d orbitals, and tries no other.", "The remaining notes are on the crystal's structure and ground state.", "The crystal's relaxation began in space group R-3 with 8 atoms in the primitive cell, and didn't keep that symmetry."]}, "run_times": {"this_property": ["Our DFT code, r²SCAN+U single point with band energies (16 atoms, 256 k-points, bands at 5 k-points, spin-polarised): 34 s on 16 vCPUs (Intel Xeon)."]}}